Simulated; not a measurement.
{"formula": "NaEr(PO4)F", "space_group": "C2/m", "property": "Seebeck coefficient against doping and temperature", "of": {"carriers": "holes"}, "method": {"name": "Boltzmann equation at a constant relaxation time, on r²SCAN's bands with spin–orbit coupling", "program": "VASP 6.6.1 and BoltzTraP2 26.3.1", "known_error": "In our only tests with gaps over 1 eV in r²SCAN, on three oxides and TiCoSb, whose gaps reach 2.2 eV, it fell short of all 14 measured coefficients, typically by a third."}, "notes": ["The bands are VASP's, with its own PAW files, since our DFT code can't give spin–orbit coupling with the PAW files that we made to hold 4f in the core. So their gap without the coupling can differ from the ground state's.", "BoltzTraP2 interpolated the bands from 132 k-points that symmetry leaves distinct, and misses further points near the edges by about 2 meV.", "Each mass is that of one parabolic band with as many holes and the same conductivity or Seebeck coefficient.", "The values without an axis are for grains of all orientations side by side. In so low a symmetry the axes are the conductivity's principal ones, which are found anew at each doping and temperature.", "While one sign of carrier conducts, the coefficient depends on how the relaxation time changes with energy, and not on its length. The second set of values has scattering in proportion to the density of states, which in doped crystals missed measurements by more, nearly always falling short, and sometimes had the wrong sign.", "Doping only moves the Fermi level in the static crystal's bands, which is crude at 10²¹ per cm³. Phonon drag and polarons are left out, and whether the crystal can be so doped or so heated isn't calculated.", "The remaining notes are on the crystal's structure and ground state.", "Er is calculated as trivalent, with its 4f electrons held in the core, so their moment and levels are left out. Its PAW file is pslibrary's, regenerated with an added f projector that was set by agreement with VASP.", "The gap in r²SCAN is usually too narrow, but the 4f levels that are left out, above all Pr's and Tb's, can really lie inside a wide gap, and make the real one narrower still."], "caution": "Some of these results are doubtful; see the notes after them.", "values": {"net_doping_per_cm3": [1e+18, 1e+19, 1e+20, 1e+21], "seebeck_coefficient_microvolt_per_K": {"300 K": [789, 590, 393, 202], "600 K": [857, 658, 460, 263], "900 K": [892, 694, 496, 298]}, "seebeck_coefficient_with_scattering_by_density_of_states_microvolt_per_K": {"300 K": [726, 527, 330, 147], "600 K": [834, 636, 439, 246], "900 K": [892, 694, 496, 301]}, "seebeck_coefficient_by_axis_microvolt_per_K": {"best conducting": {"300 K": [765, 567, 369, 174], "600 K": [824, 626, 427, 228], "900 K": [858, 660, 461, 263]}, "second": {"300 K": [859, 661, 463, 268], "600 K": [894, 696, 497, 297], "900 K": [908, 710, 511, 311]}, "third": {"300 K": [796, 598, 401, 212], "600 K": [884, 686, 488, 292], "900 K": [936, 737, 539, 342]}}, "conductivity_over_relaxation_time_1e18_per_ohm_m_s": {"300 K": [0.004, 0.04, 0.4, 3.6], "600 K": [0.0025, 0.025, 0.25, 2.4], "900 K": [0.002, 0.02, 0.2, 1.9]}, "conductivity_over_relaxation_time_by_axis_1e18_per_ohm_m_s": {"best conducting": {"300 K": [0.0077, 0.077, 0.76, 6.5], "600 K": [0.0038, 0.038, 0.38, 3.5], "900 K": [0.0026, 0.026, 0.26, 2.4]}, "second": {"300 K": [0.0024, 0.024, 0.24, 2.4], "600 K": [0.0023, 0.023, 0.23, 2.3], "900 K": [0.0021, 0.021, 0.21, 2.0]}, "third": {"300 K": [0.002, 0.02, 0.19, 1.8], "600 K": [0.0014, 0.014, 0.14, 1.4], "900 K": [0.0013, 0.013, 0.13, 1.3]}}, "fermi_level_below_the_valence_band_top_eV": {"300 K": [-0.18, -0.12, -0.06, 0.0], "600 K": [-0.42, -0.3, -0.18, -0.06], "900 K": [-0.67, -0.49, -0.32, -0.13]}, "conductivity_mass_in_electron_masses": {"300 K": [7.0, 7.0, 7.1, 7.9], "600 K": [11, 11, 11, 12], "900 K": [14, 14, 14, 15]}, "seebeck_mass_in_electron_masses": {"300 K": [9.8, 9.9, 9.9, 9.8], "600 K": [8.3, 8.3, 8.3, 8.1], "900 K": [7.3, 7.3, 7.3, 7.2]}, "highest_power_factor_over_relaxation_time_1e10_W_per_m_K2_s": {"300 K": 15, "600 K": 16, "900 K": 17}, "doping_at_that_power_factor_per_cm3": {"300 K": 1e+21, "600 K": 1e+21, "900 K": 1e+21}, "seebeck_coefficient_at_that_power_factor_microvolt_per_K": {"300 K": 202, "600 K": 263, "900 K": 298}, "gap_of_these_bands_eV": 6.47}, "structure": {"cell": {"a": 8.849, "b": 6.876, "c": 6.423, "beta": 106.17}, "sites": [["Na", "4g", 0, 0.2058, 0], ["Er", "4i", 0.2165, 0, 0.6158], ["P", "4i", 0.3462, 0, 0.2236], ["O", "4i", 0.2418, 0, 0.9894], ["O", "4i", 0.4802, 0, 0.7715], ["O", "8j", 0.1949, 0.3232, 0.654], ["F", "4i", 0.0186, 0, 0.3118]], "relaxed_in": "r²SCAN", "starting_structure": "a measured one from the Crystallography Open Database"}, "ground_state": {"method": "r²SCAN", "program": "our DFT code", "energy_above_hull_meV_per_atom": 2, "magnetic_order_without_4f_moments": "none"}, "notes_on_the_results": {"notes": ["The holes are so heavy that they may hop rather than move in bands, which the calculation assumes.", "The bands have a gap of 6.47 eV, against a gap of 6.47 eV without spin–orbit coupling. The 4f electrons of Er are held in the core. That leaves out their moments, which would scatter the carriers, and their levels, which may lie in the gap and trap them.", "Within 0.3 eV of their top, the valence bands have maxima at a point near k = (0.47, 0, 0.32) (2 valleys), at a point near k = (0.36, 0, 0.3) (2 valleys, 0.05 eV lower), at the zone-boundary point k = (0, 0, 0.5) (one valley, 0.15 eV lower), at the zone-boundary point k = (0, 0, 0.5) (one valley, 0.19 eV lower) and further off at other points. Here k is in the reciprocal axes of the conventional cell. Valleys with a barrier of under 15 meV between them count as one.", "The highest power factor is sought among the dopings of 10¹⁷ to 10²¹ per cm³ that give the coefficient the carriers' own sign, and leave the Fermi level within 0.5 eV of the gap. At 300, 600 and 900 K it is still rising at one of those limits."]}, "run_times": {"this_property": ["VASP, r²SCAN single point (16 atoms, 30 k-points, light settings): 1.7 min on 4 vCPUs (AMD EPYC).", "VASP, r²SCAN single point (16 atoms, 147 k-points): 3.3 min on 16 vCPUs (AMD EPYC).", "VASP, r²SCAN single point with band energies (16 atoms, 48 k-points, bands at 121 k-points): 15 min on 16 vCPUs (AMD EPYC).", "VASP, r²SCAN+SOC single point with band energies, 3 runs (16 atoms, 48 k-points): from 19 min (bands at 5 k-points) to 39 min (bands at 97 k-points) on 16 vCPUs (AMD EPYC), summing to 86 min.", "BoltzTraP2, band interpolation and Boltzmann transport (16 atoms, 20 bands, 132 irreducible k-points): 9 s on 4 vCPUs (Intel Xeon).", "BoltzTraP2, band interpolation and search for valleys (16 atoms, 20 bands, 132 irreducible k-points): 4 s on 4 vCPUs (Intel Xeon).", "Together these used 28 vCPU-hours."]}}